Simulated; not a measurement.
{"formula": "Ca4MgN", "space_group": "Cmcm", "property": "magnetic ground state among collinear orders", "method": {"name": "r²SCAN+rVV10", "program": "dft", "known_error": "On metals with no moment on V to Ni or in an f shell in our tests, it told rightly whether a magnet has a net moment or is an antiferromagnet in 4 of 7, gave moments to 7 of 18 that have no magnetic order, and made weak magnets' moments several times too large. Its competing phases and elements may have used any of our builds. Put on one zero, their energies agreed within 0.13 meV per atom in nine of ten, but about one magnetic run in fifty ended in another state."}, "notes": ["The moments are spins alone, and a site's is that within a sphere whose radius is about 0.4 of its atom's shortest bond.", "r²SCAN+rVV10 can give a metal moments that are too large, or that the real one lacks, and can choose the wrong order."], "caution": "Some of these results are doubtful; see the notes after them.", "structure": {"cell": {"a": 5.062, "b": 18.574, "c": 7.185}, "sites": [["Ca", "4a", 0, 0, 0], ["Ca", "4c", 0, 0.4142, 0.25], ["Ca", "8f", 0, 0.1808, 0.5188], ["Mg", "4c", 0, 0.6141, 0.25], ["N", "4c", 0, 0.907, 0.25]], "relaxed_in": "r²SCAN+rVV10", "starting_structure": "a calculated one from the Alexandria database"}, "values": {"magnetic_order": "ferromagnetic", "kind_of_order_is_decided_in_this_method": false, "net_moment_μB_per_formula_unit": 0.28, "magnetisation_T": 0.019, "site_moments_μB": {"Mg": 0.14}, "spin_polarisation_at_fermi_level_percent": -47, "list_of_orders": [{"order": "parallel spins", "energy_meV_per_magnetic_atom": 0}, {"order": "no moments", "energy_meV_per_magnetic_atom": 29}]}, "ground_state": {"method": "r²SCAN+rVV10", "program": "dft", "energy_above_hull_meV_per_atom": 37}, "notes_on_the_results": {"notes": ["By their coarse meshes of k-points, the list's energies can be several meV off.", "The polarisation is averaged over about 0.1 eV, and is negative since it favours the minority spin.", "The magnetic order is undecided, since no order with opposed spins was tried. The values are for parallel spins.", "This is the lowest state found from two collinear starts. The list's distances and energies, per Mg, are from rougher runs with fewer k-points, on the structure relaxed from parallel spins. With the two compared states relaxed and with the full k-points, the best other state lies 32 meV per Mg higher."]}}